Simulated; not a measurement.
{"formula": "Cs2LiInCl6", "space_group": "R-3m", "property": "dielectric response", "method": {"name": "r²SCAN perturbation theory for the field, and r²SCAN+rVV10 finite displacements for the vibrations, at 0 K", "program": "dft", "known_error": "In our tests against measurements, in r²SCAN, electronic permittivities of main-group and closed-shell compounds were typically 4% too high (65 crystals), and static ones under 20 were 4% off (85, mostly measured at room temperature)."}, "notes": ["The indices and the reflectance, at normal incidence, hold well below the gap and above the vibrations, and the polarisability is by Clausius and Mossotti's relation. A single permittivity is a mean over directions, and the single index and the reflectance follow from the mean electronic permittivity. The principal indices are listed lowest first, and the birefringence is their spread.", "Tensors have x along a and y in the plane of a and b, and a Born tensor is that of the atom at its site's listed position, with a row for each direction of the field. An element's sites are numbered in the structure's order.", "The listed frequencies are harmonic, at Γ and transverse, with each degenerate set given once. Stability away from Γ wasn't calculated.", "The remaining notes are on the crystal's structure and ground state.", "The gap of a halide in r²SCAN+rVV10 is typically 25 to 35% too narrow, by our tests."], "caution": "The crystal's structure or ground state is in some doubt; see the notes after the results.", "values": {"static_permittivity": 7.62, "electronic_permittivity": 2.92, "ionic_permittivity": 4.7, "refractive_index": 1.71, "principal_refractive_indices": [1.706, 1.706, 1.711], "birefringence": 0.005, "reflectance_below_the_gap": 0.068, "electronic_polarisability_Å3_per_formula_unit": 25.4, "static_permittivity_tensor": [[7.31, 0, 0], [0, 7.31, 0], [0, 0, 8.24]], "electronic_permittivity_tensor": [[2.91, 0, 0], [0, 2.91, 0], [0, 0, 2.93]], "born_charges_e": [{"site": "Cs1", "mean": 1.33, "tensor": [[1.34, 0, 0], [0, 1.34, 0], [0, 0, 1.3]]}, {"site": "Cs2", "mean": 1.37, "tensor": [[1.4, 0, 0], [0, 1.4, 0], [0, 0, 1.3]]}, {"site": "Li", "mean": 1.27, "tensor": [[1.2, 0, 0], [0, 1.2, 0], [0, 0, 1.42]]}, {"site": "In1", "mean": 3.22, "tensor": [[3.26, 0, 0], [0, 3.26, 0], [0, 0, 3.13]]}, {"site": "In2", "mean": 3.06, "tensor": [[2.98, 0, 0], [0, 2.98, 0], [0, 0, 3.22]]}, {"site": "Cl1", "mean": -1.16, "tensor": [[-1.24, 0.19, 0.28], [0.19, -1.02, -0.16], [0.21, -0.12, -1.23]]}, {"site": "Cl2", "mean": -1.2, "tensor": [[-1.4, 0.3, -0.41], [0.3, -1.05, 0.24], [-0.39, 0.23, -1.16]]}], "infrared_active_frequencies_cm-1": [37, 52, 62, 68, 72, 88, 102, 121, 122, 127, 141, 165, 214, 253, 254, 266, 282, 303], "permittivity_that_each_adds": [0.01, 0.0, 0.39, 0.06, 0.84, 0.07, 0.14, 0.65, 0.02, 0.9, 0.46, 0.09, 0.23, 0.41, 0.32, 0.12, 0.0, 0.01], "other_optical_frequencies_cm-1": [43, 51, 55, 55, 63, 64, 80, 84, 99, 110, 141, 143, 149, 160, 178, 194, 224, 268, 284, 317], "highest_polar_longitudinal_frequency_cm-1": 314}, "measured": ["Measured: highest zone-centre phonon 321 cm⁻¹ (powder, Raman)."], "structure": {"cell": {"a": 7.253, "c": 35.947}, "sites": [["Cs", "6c", 0, 0, 0.1261], ["Cs", "6c", 0, 0, 0.2901], ["Li", "6c", 0, 0, 0.4119], ["In", "3a", 0, 0, 0], ["In", "3b", 0, 0, 0.5], ["Cl", "18h", 0.1604, 0.8396, 0.4579], ["Cl", "18h", 0.1639, 0.8361, 0.0405]], "relaxed_in": "r²SCAN+rVV10", "starting_structure": "a measured one from the Crystallography Open Database"}, "ground_state": {"method": "r²SCAN+rVV10", "program": "dft", "energy_above_hull_meV_per_atom": 0, "magnetic_order": "none"}, "notes_on_the_results": {"notes": ["Of the 4.70 that the ions add to the mean permittivity, 0.90 comes from the vibration at 127 cm⁻¹ (kinetic energy 57% Cl and 37% In), 0.84 from that at 72 cm⁻¹ (53% Cs, 25% Cl and 21% In) and 0.65 from that at 121 cm⁻¹ (75% Cl and 14% In). The lowest vibration that adds 0.1 or more is at 62 cm⁻¹ (55% Cs, 22% Cl and 22% In), and adds 0.39. The polar vibrations' mean frequency, weighted by what each adds and taken over inverse squares, is 103 cm⁻¹.", "The lowest optical vibration's kinetic energy is 51% Cs, 29% Cl and 20% In, and the highest one's 57% Li and 43% Cl.", "The structure's symmetry forbids piezoelectricity.", "The remaining notes are on the crystal's structure and ground state.", "Learned potentials relaxed some other structures of this formula and put them higher, and DFT didn't calculate them, so one may still be lower."]}, "run_times": {"this_property": ["r²SCAN+rVV10 finite-difference Γ-point phonons with their ground state (20 atoms, 25 k-points): 70 s on 16 vCPUs (AMD EPYC).", "r²SCAN DFPT permittivity and Born charges with their ground state (20 atoms, 25 k-points, further k-points of its own for the field's response): 14 s on 16 vCPUs (AMD EPYC).", "Together these used 22 vCPU-minutes."]}}